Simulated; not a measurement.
{"formula": "DyMoO4Cl", "space_group": "C2/m", "property": "infrared spectrum", "method": {"name": "r²SCAN, from the harmonic vibrations at Γ and the Born charges", "program": "our DFT code", "known_error": "In our tests of r²SCAN on 200 measured infrared and Raman lines of 41 crystals, half of the frequencies were within 1.6% and nine in ten within 7%, soft ones worst, but no intensity was compared with a measurement; none of those tests used our PAW files with 4f in the core."}, "notes": ["By symmetry, the optical modes are 13Ag + 8Bg, seen in Raman spectra alone; and 7Au + 11Bu, seen in infrared spectra alone.", "Only a few kinds of bond are examined in naming a mode's motion, so it may also stretch others.", "The lines are at their harmonic, transverse frequencies. Stability away from Γ wasn't calculated. Intensities are areas, averaged over directions and for a mole of the formula as it's written. A relative one has the largest as 100, and is null where symmetry forbids the line. Brackets give the direction of the field that is absorbed. Only the main shares of the kinetic energy are given.", "The remaining notes are on the crystal's structure and ground state.", "Dy is calculated as trivalent, with its 4f electrons held in the core, so their moment and levels are left out. Its PAW file is pslibrary's, regenerated with an added f projector that was set by agreement with VASP.", "The gap in r²SCAN is usually too narrow, but the 4f levels that are left out, above all Pr's and Tb's, can really lie inside a wide gap, and make the real one narrower still."], "caution": "Some of these results are doubtful; see the notes after them.", "values": {"infrared_active_lines": 18, "strongest_line_cm-1": 771, "its_intensity_km_per_mol": 1482, "total_intensity_km_per_mol": 5339, "highest_polar_longitudinal_frequency_cm-1": 1003, "lines": [{"frequency_cm-1": 55, "symmetry": "Bg", "relative_intensity": null, "raman_active": true, "kinetic_energy": "Cl 77%"}, {"frequency_cm-1": 74, "symmetry": "Au (∥ b)", "relative_intensity": 0, "raman_active": false, "kinetic_energy": "Cl 68%, O 21%"}, {"frequency_cm-1": 89, "symmetry": "Bg", "relative_intensity": null, "raman_active": true, "kinetic_energy": "Mo 35%, O 30%, Dy 23%"}, {"frequency_cm-1": 91, "symmetry": "Ag", "relative_intensity": null, "raman_active": true, "kinetic_energy": "Dy 73%"}, {"frequency_cm-1": 105, "symmetry": "Ag", "relative_intensity": null, "raman_active": true, "kinetic_energy": "O 58%, Mo 20%, Dy 17%"}, {"frequency_cm-1": 111, "symmetry": "Bg", "relative_intensity": null, "raman_active": true, "kinetic_energy": "O 53%, Dy 39%"}, {"frequency_cm-1": 120, "symmetry": "Ag", "relative_intensity": null, "raman_active": true, "kinetic_energy": "Dy 60%, O 23%"}, {"frequency_cm-1": 129, "symmetry": "Au (∥ b)", "relative_intensity": 1, "raman_active": false, "kinetic_energy": "O 88%", "motion": "turns MoO₄ groups"}, {"frequency_cm-1": 133, "symmetry": "Bu (⊥ b)", "relative_intensity": 4, "raman_active": false, "kinetic_energy": "Cl 42%, O 22%, Mo 21%"}, {"frequency_cm-1": 148, "symmetry": "Au (∥ b)", "relative_intensity": 7, "raman_active": false, "kinetic_energy": "Dy 39%, O 36%, Mo 17%"}, {"frequency_cm-1": 157, "symmetry": "Bu (⊥ b)", "relative_intensity": 17, "raman_active": false, "kinetic_energy": "Dy 52%, Mo 24%, O 20%"}, {"frequency_cm-1": 165, "symmetry": "Ag", "relative_intensity": null, "raman_active": true, "kinetic_energy": "Mo 37%, Dy 30%, O 27%", "motion": "shifts MoO₄ groups"}, {"frequency_cm-1": 180, "symmetry": "Bu (⊥ b)", "relative_intensity": 14, "raman_active": false, "kinetic_energy": "Cl 45%, Dy 35%"}, {"frequency_cm-1": 183, "symmetry": "Ag", "relative_intensity": null, "raman_active": true, "kinetic_energy": "Mo 52%, O 37%", "motion": "shifts MoO₄ groups"}, {"frequency_cm-1": 184, "symmetry": "Bg", "relative_intensity": null, "raman_active": true, "kinetic_energy": "O 91%", "motion": "turns MoO₄ groups"}, {"frequency_cm-1": 217, "symmetry": "Ag", "relative_intensity": null, "raman_active": true, "kinetic_energy": "Cl 73%"}, {"frequency_cm-1": 222, "symmetry": "Bu (⊥ b)", "relative_intensity": 7, "raman_active": false, "kinetic_energy": "Cl 76%"}, {"frequency_cm-1": 224, "symmetry": "Bg", "relative_intensity": null, "raman_active": true, "kinetic_energy": "O 47%, Mo 33%, Dy 20%", "motion": "stretches Dy–O"}, {"frequency_cm-1": 228, "symmetry": "Bu (⊥ b)", "relative_intensity": 0, "raman_active": false, "kinetic_energy": "O 90%", "motion": "turns MoO₄ groups"}, {"frequency_cm-1": 235, "symmetry": "Au (∥ b)", "relative_intensity": 4, "raman_active": false, "kinetic_energy": "O 74%", "motion": "turns MoO₄ groups"}, {"frequency_cm-1": 238, "symmetry": "Ag", "relative_intensity": null, "raman_active": true, "kinetic_energy": "Cl 91%"}, {"frequency_cm-1": 268, "symmetry": "Au (∥ b)", "relative_intensity": 0, "raman_active": false, "kinetic_energy": "O 86%", "motion": "bends MoO₄ groups"}, {"frequency_cm-1": 287, "symmetry": "Bu (⊥ b)", "relative_intensity": 3, "raman_active": false, "kinetic_energy": "O 87%", "motion": "bends MoO₄ groups"}, {"frequency_cm-1": 295, "symmetry": "Bg", "relative_intensity": null, "raman_active": true, "kinetic_energy": "O 96%", "motion": "bends MoO₄ groups"}, {"frequency_cm-1": 309, "symmetry": "Ag", "relative_intensity": null, "raman_active": true, "kinetic_energy": "O 87%", "motion": "bends MoO₄ groups"}, {"frequency_cm-1": 327, "symmetry": "Au (∥ b)", "relative_intensity": 0, "raman_active": false, "kinetic_energy": "O 96%", "motion": "bends MoO₄ groups"}, {"frequency_cm-1": 336, "symmetry": "Bg", "relative_intensity": null, "raman_active": true, "kinetic_energy": "O 93%", "motion": "bends MoO₄ groups"}, {"frequency_cm-1": 340, "symmetry": "Bu (⊥ b)", "relative_intensity": 2, "raman_active": false, "kinetic_energy": "O 84%", "motion": "bends MoO₄ groups"}, {"frequency_cm-1": 361, "symmetry": "Ag", "relative_intensity": null, "raman_active": true, "kinetic_energy": "O 94%", "motion": "bends MoO₄ groups"}, {"frequency_cm-1": 400, "symmetry": "Ag", "relative_intensity": null, "raman_active": true, "kinetic_energy": "O 85%", "motion": "bends MoO₄ groups"}, {"frequency_cm-1": 402, "symmetry": "Bu (⊥ b)", "relative_intensity": 6, "raman_active": false, "kinetic_energy": "O 79%, Mo 16%", "motion": "bends MoO₄ groups"}, {"frequency_cm-1": 771, "symmetry": "Au (∥ b)", "relative_intensity": 100, "raman_active": false, "kinetic_energy": "O 80%, Mo 20%", "motion": "stretches Mo–O antisymmetrically"}, {"frequency_cm-1": 821, "symmetry": "Bg", "relative_intensity": null, "raman_active": true, "kinetic_energy": "O 83%, Mo 17%", "motion": "stretches Mo–O antisymmetrically"}, {"frequency_cm-1": 826, "symmetry": "Bu (⊥ b)", "relative_intensity": 87, "raman_active": false, "kinetic_energy": "O 80%, Mo 20%", "motion": "stretches Mo–O antisymmetrically"}, {"frequency_cm-1": 841, "symmetry": "Ag", "relative_intensity": null, "raman_active": true, "kinetic_energy": "O 81%, Mo 19%", "motion": "stretches Mo–O antisymmetrically"}, {"frequency_cm-1": 871, "symmetry": "Ag", "relative_intensity": null, "raman_active": true, "kinetic_energy": "O 79%, Mo 21%", "motion": "stretches Mo–O antisymmetrically"}, {"frequency_cm-1": 911, "symmetry": "Bu (⊥ b)", "relative_intensity": 95, "raman_active": false, "kinetic_energy": "O 83%, Mo 17%", "motion": "stretches Mo–O antisymmetrically"}, {"frequency_cm-1": 962, "symmetry": "Bu (⊥ b)", "relative_intensity": 10, "raman_active": false, "kinetic_energy": "O 99%", "motion": "stretches Mo–O symmetrically"}, {"frequency_cm-1": 970, "symmetry": "Ag", "relative_intensity": null, "raman_active": true, "kinetic_energy": "O 99%", "motion": "stretches Mo–O symmetrically"}]}, "structure": {"cell": {"a": 10.223, "b": 7.224, "c": 6.82, "beta": 107.25}, "sites": [["Dy", "4i", 0.2229, 0, 0.1105], ["Mo", "4i", 0.3625, 0, 0.7315], ["O", "4i", 0.2953, 0, 0.4654], ["O", "4i", 0.4584, 0, 0.2007], ["O", "8j", 0.1997, 0.3106, 0.1529], ["Cl", "4i", 0.0092, 0, 0.7636]], "relaxed_in": "r²SCAN", "starting_structure": "a calculated one from the Materials Project"}, "ground_state": {"method": "r²SCAN", "program": "our DFT code", "energy_above_hull_meV_per_atom": 0, "magnetic_order_without_4f_moments": "none"}, "notes_on_the_results": {"notes": ["The second strongest line, at 911 cm⁻¹, is 95% as strong as the strongest, so a small error could make them change places.", "The Born charges, as means over directions and each element's atoms, are 4.55 for Dy, 4.35 for Mo, −1.93 for O and −1.20 for Cl. A line's dipole needn't follow from the mean Born charges, since their principal values run from −4.09 to −0.66 for O and from −1.76 to −0.75 for Cl."]}, "run_times": {"this_property": ["Our DFT code, r²SCAN DFPT Γ-point phonons, permittivity and Born charges with their ground state (14 atoms, 48 k-points): 9.4 min on 16 vCPUs (Intel Xeon)."]}}